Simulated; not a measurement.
{"formula": "Zr3CoNiPtAl3", "space_group": "P-6", "property": "magnetic ground state among collinear orders", "method": {"name": "r²SCAN", "program": "dft", "known_error": "On metals of V to Ni other than oxides and halides in our tests, it told rightly whether a magnet has a net moment or is an antiferromagnet in 82 of 96, made strong magnets' net moments 14% too large on average, and gave moments to 13 of 22 that have no magnetic order. Its competing phases and elements may have used any of our builds. Put on one zero, their energies agreed within 0.13 meV per atom in nine of ten, but about one magnetic run in fifty ended in another state."}, "notes": ["The moments are spins alone, and a site's is that within a sphere whose radius is about 0.4 of its atom's shortest bond.", "The values with spin–orbit coupling rest on a further run, with no atom moved and the spins started along c. All the others leave it out.", "Plain r²SCAN's moments in the antiferromagnetic metals that we tested were about right where the measured ones are large, but 1 to 2 μB too high where those are about 2 μB or less. Plain r²SCAN also gives moments, small or large, to many metals that have no magnetic order."], "caution": "Some of these results are doubtful; see the notes after them.", "values": {"magnetic_order": "antiferromagnetic", "kind_of_order_is_decided_in_this_method": false, "net_moment_μB_per_formula_unit": 0.0, "site_moments_μB": {"Zr": [0.06, -0.06, 0.0], "Co": [0.75, -0.75]}, "with_spin_orbit": {"sizes_of_spin_moments_μB": {"Co": 0.74}}, "without_it_on_the_same_k_points": {"sizes_of_spin_moments_μB": {"Co": 0.75}}, "list_of_orders": [{"order": "parallel spins (0.9 μB on Co)", "energy_meV_per_magnetic_atom": 0}, {"order": "spins opposed in none of the Co–Co pairs at 3.41 Å and 2/3 at 7.08 Å", "energy_meV_per_magnetic_atom": 0.6}, {"order": "the ground state's order (spins opposed in half of the Co–Co pairs at 3.41 Å and none at 7.08 Å)", "energy_meV_per_magnetic_atom": 1.4}, {"order": "spins opposed in half of the Co–Co pairs at 3.41 Å and 2/3 at 7.08 Å", "energy_meV_per_magnetic_atom": 3.6}]}, "structure": {"cell": {"a": 7.054, "c": 3.425}, "sites": [["Zr", "3j", 0.3152, 0.0637, 0], ["Co", "1b", 0, 0, 0.5], ["Ni", "1c", "1/3", "2/3", 0], ["Pt", "1f", "2/3", "1/3", 0.5], ["Al", "3k", 0.0851, 0.6645, 0.5]], "relaxed_in": "r²SCAN", "starting_structure": "a calculated one from the Open Quantum Materials Database"}, "ground_state": {"method": "r²SCAN", "program": "dft", "energy_above_hull_meV_per_atom": 0}, "notes_on_the_results": {"notes": ["By their coarse meshes of k-points, the list's energies can be several meV off.", "The magnetic order is undecided, since the lowest states are too close to rank with confidence. One of them has a net moment of 0.4 μB per formula unit, and the values are for another. Spins are opposed in half of the Co–Co pairs at 3.43 Å. The spins form (001) layers 3.4 Å apart, two up and two down.", "This is the lowest state found from eight collinear starts. The list's distances and energies, per Co, are from rougher runs with fewer k-points, on the structure relaxed from parallel spins. With the two compared states relaxed and with the full k-points, this state lies 2.0 meV per Co below parallel spins. The list leaves out the state without moments, which lies at +36.", "In its magnetic order, a distortion shifts atoms by up to 0.02 Å, which is averaged out in the structure that is given."]}}